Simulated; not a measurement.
{"formula": "CsGdHgSe3", "space_group": "Cmcm", "property": "the band gap in the modified Becke–Johnson potential, a semilocal stand-in for a hybrid", "method": {"name": "the mBJ potential, starting from the crystal as relaxed in r²SCAN+rVV10", "program": "VASP 6.6.1", "run_in": "mBJ", "in_general": "Tran and Blaha's potential (2009) is made for gaps. It is self-consistent on the ground state's structure and magnetic order, without spin–orbit coupling. In our tests against measured gaps, it erred by 0.2 eV without bias for 29 common s–p semiconductors, where r²SCAN was 0.55 too low. mBJ averaged 0.7 too low for wide-gap insulators, 0.4 for empty d shells and 1.3 for copper(I). Open d shells can be far off. VASP gives the potential and its levels, and our own scripts find the band edges.", "caveats": ["In an insulator, potentials of this kind put the f levels of Gd too near the Fermi level. So a real gap that involves them usually comes out too small, and is often missing where the shell holds electrons. With a partly filled shell mBJ's gap can also depend on the program. In our four tests, VASP and an all-electron code differed by 0.2 eV with Gd, and by 0.6 to 1.2 with Eu or Np, in both directions.", "The authors of mBJ fitted its two parameters to the measured band gaps of 23 solids, and this crystal may have been among them."]}, "notes": ["In an insulator, potentials of this kind put the f levels of Gd too near the Fermi level. So a real gap that involves them usually comes out too small, and is often missing where the shell holds electrons. With a partly filled shell mBJ's gap can also depend on the program. In our four tests, VASP and an all-electron code differed by 0.2 eV with Gd, and by 0.6 to 1.2 with Eu or Np, in both directions."], "values": {"band_gap_in_mBJ_in_eV": 1.52, "excess_of_the_least_direct_gap_over_the_band_gap_in_mBJ_in_eV": 0}, "structure": {"cell": {"a": 4.27, "b": 15.812, "c": 11.096}, "sites": [["Cs", "4c", 0, 0.2564, 0.25], ["Gd", "4a", 0, 0, 0], ["Hg", "4c", 0, 0.5479, 0.25], ["Se", "4c", 0, 0.9395, 0.25], ["Se", "8f", 0, 0.3768, 0.5421]], "relaxed_in": "r²SCAN+rVV10", "starting_structure": "a measured one from the Crystallography Open Database"}, "notes_on_the_results": {"notes": ["Band gap in mBJ, by VASP, on the structure and in the magnetic order that r²SCAN+rVV10 gave: 1.52 eV, direct. That is in the zone of the magnetic cell, which is twice as large as the crystal's primitive cell and folds its bands.", "The potential's strength c, which follows from the cell's mean of |∇ρ|/ρ, is 1.27. Becke and Johnson's own potential has c = 1.", "Band gap in r²SCAN+rVV10 itself, by our DFT code in the ground state: 1.85 eV, direct.", "Moments within atomic spheres in mBJ: Gd 6.83 μB (r²SCAN+rVV10 has 6.99)."]}, "run_times": {"this_calculation": ["VASP, mBJ ground state and band-edge search, including its r²SCAN start (24 atoms, 12 k-points, spin-polarised): 89 min on 16 vCPUs (AMD EPYC)."]}}